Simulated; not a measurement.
{"formula": "GeSe", "space_group": "P6_3mc", "property": "dielectric response", "method": {"name": "r²SCAN perturbation theory for the field, and r²SCAN+rVV10 finite displacements for the vibrations, at 0 K", "program": "dft", "known_error": "In our tests against measurements, in r²SCAN, electronic permittivities were typically 5% off (81 crystals)."}, "caution": "Some of these results are doubtful; see the notes after them.", "values": {"static_permittivity": null, "electronic_permittivity": null, "ionic_permittivity": null, "refractive_index": null, "principal_refractive_indices": null, "birefringence": null, "reflectance_below_the_gap": null, "electronic_polarisability_Å3_per_formula_unit": null, "static_permittivity_tensor": null, "electronic_permittivity_tensor": null, "born_charges_e": null, "infrared_active_frequencies_cm-1": null, "permittivity_that_each_adds": null, "other_optical_frequencies_cm-1": null, "highest_polar_longitudinal_frequency_cm-1": null}, "structure": {"cell": {"a": 3.753, "c": 15.551}, "sites": [["Ge", "2a", 0, 0, 0], ["Ge", "2b", "1/3", "2/3", 0.1247], ["Se", "2b", "1/3", "2/3", 0.414], ["Se", "2b", "1/3", "2/3", 0.7108]], "relaxed_in": "r²SCAN+rVV10", "starting_structure": "a calculated one from the Open Quantum Materials Database"}, "ground_state": {"method": "r²SCAN+rVV10", "program": "dft", "energy_above_hull_meV_per_atom": 0, "magnetic_order": "none"}, "notes_on_the_results": {"notes": ["The numbers that follow are only as calculated, and are too unsure to count as results. In r²SCAN+rVV10 the gap is only 0.08 eV, under our limit of 0.1 eV, below which the response to a field may not be converged.", "Electronic permittivity ε∞, with the ions held: 19.28 in the plane of a and b and 8.22 along c, with a mean of 15.60. Well below the gap and above the vibrations, the mean gives a refractive index of 3.949, and the birefringence is 1.523, with the lower index for a field along c. The least direct gap is only 0.29 eV in r²SCAN+rVV10, whose gaps are usually too narrow, so the electronic permittivity and the figures that grow with it may be too large. In our tests r²SCAN's ε∞ was 7% above measurement in GaAs, but 29% in Cu₂O, whose band edge has d states.", "Born charges in e, as means over directions: Ge1 +2.60 (principal values +0.36, +3.72 and +3.72), Ge2 +2.60 (principal values +0.35, +3.72 and +3.72), Se1 −2.57 (principal values −3.69, −3.69 and −0.32), Se2 −2.63 (principal values −3.75, −3.75 and −0.39). For a shift and a field along c they are +0.36, +0.35, −0.32 and −0.39.", "Static permittivity, with the ions free and the cell held: 32.7 in the plane of a and b and 8.29 along c, with a mean of 24.6. Of the 8.97 that the ions add to the mean permittivity, 8.64 comes from the vibration at 168 cm⁻¹ (kinetic energy 52% Ge and 48% Se). The lowest vibration that adds 0.1 or more is at 165 cm⁻¹ (59% Se and 41% Ge), and adds 0.31. The polar vibrations' mean frequency, weighted by what each adds and taken over inverse squares, is 168 cm⁻¹.", "Optical vibrations at Γ, without the longitudinal shift, in cm⁻¹: 20 (×2), 36, 68 (×2), 69* (×2), 82, 90*, 163 (×2), 165* (×2), 168* (×2), 170 (×2), 241*, 243, 259, 259*. Those marked * are infrared-active. The lowest optical vibration's kinetic energy is 50% Se and 50% Ge, and the highest one's 60% Ge and 40% Se. With the field that a long polar wave brings, the highest frequency in any direction is 259 cm⁻¹.", "The remaining notes are on the crystal's structure and ground state.", "In r²SCAN+rVV10, a gap as narrow as this crystal's is often half the real one, or less."]}, "run_times": {"this_property": ["r²SCAN+rVV10 finite-difference Γ-point phonons with their ground state (8 atoms, 300 k-points): 47 s on 16 vCPUs (AMD EPYC).", "r²SCAN DFPT permittivity and Born charges with their ground state (8 atoms, 300 k-points, further k-points of its own for the field's response): 61 s on 16 vCPUs (AMD EPYC).", "Together these used 29 vCPU-minutes."]}}